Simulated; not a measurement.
{"formula": "Ba2FeTiO6", "space_group": "Fm-3m", "property": "effective masses", "method": {"name": "r²SCAN+U without spin–orbit coupling or phonons, as the bare bands' conductivity masses, averaged over each edge's carriers at 300 K", "program": "The DFT code and BoltzTraP2 26.3.1", "known_error": "We have no test on magnets, whose masses depend strongly on the functional and the U."}, "notes": ["The distance to the next band is the least at one k-point, among the states within 0.1 eV of the edge.", "The masses are averaged over magnetic domains.", "A density-of-states mass is that of one band with both spins which would hold as many carriers.", "The moments are held in their order, which a real crystal may have lost at 300 K. Another order, even of nearly the same energy, can halve or double a heavy mass.", "These masses can depend strongly on the U, and with the same U two codes differed by a quarter in one of our tests. Real carriers in such a crystal may hop as small polarons, which are left out.", "The remaining notes are on the crystal's structure and ground state.", "In our tests on oxides, the gap in r²SCAN with a U missed measured ones by 0.5 eV on average, and was about as often too wide as too narrow.", "r²SCAN+U can choose the wrong magnetic order, or give one to a crystal that really has none."], "caution": "Some of these results are doubtful; see the notes after them.", "structure": {"cell": {"a": 7.977}, "sites": [["Ba", "8c", 0.25, 0.25, 0.25], ["Fe", "4a", 0, 0, 0], ["Ti", "4b", 0.5, 0.5, 0.5], ["O", "24e", 0.249, 0, 0]], "relaxed_in": "r²SCAN+U (U = 2.5 eV on Fe and 1.4 eV on Ti)", "starting_structure": "a calculated one from the Alexandria database"}, "values": {"electron_mass_mₑ": 2.0, "electron_density_of_states_mass_mₑ": 4.1, "effective_density_of_conduction_states_at_300_K_per_cm3": 2.1e+20, "distance_to_the_next_conduction_band_of_its_spin_eV": 0.0, "distance_to_the_conduction_bottom_of_the_other_spin_eV": 0.96, "hole_mass_mₑ": 2.3, "hole_density_of_states_mass_mₑ": 3.6, "effective_density_of_valence_states_at_300_K_per_cm3": 1.7e+20, "distance_to_the_next_valence_band_of_its_spin_eV": 0.0, "distance_to_the_valence_top_of_the_other_spin_eV": 0.11}, "ground_state": {"method": "r²SCAN+U", "program": "dft", "energy_above_hull_meV_per_atom": 53, "magnetic_order": "ferromagnetic", "kind_of_order_is_decided_in_this_method": false}, "notes_on_the_results": {"notes": ["The gap of these bands, 0.66 eV, is well under HSE06's, 1.61, but HSE06 can overstate the gaps of such compounds, so either may be the nearer.", "The magnetic cell is twice as large as the crystal's primitive cell. That folds the bands, so the next band can be the same one, brought from another wavevector.", "The remaining notes are on the crystal's structure and ground state.", "The crystal lies 53 meV per atom above another structure of this formula, one from our own calculations in space group R3m.", "The magnetic order is undecided, since an order that lay near or below parallel spins in rougher runs has no final run on this structure.", "A distortion to a lower symmetry shifts atoms by up to 0.08 Å, which is averaged out in the structure that is given."]}, "run_times": {"this_property": ["r²SCAN+U single point with band energies, 7 runs (20 atoms, 196 k-points, spin-polarised): from 14 s (bands at 99 k-points) to 1.9 min (bands at 320 k-points) on 16 vCPUs, summing to 5.7 min.", "BoltzTraP2, band interpolation and Boltzmann transport (20 atoms, 15 bands, 552 irreducible k-points): 38 s on 4 vCPUs (AMD EPYC).", "Together these used 93 vCPU-minutes."]}}